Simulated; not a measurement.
{"formula": "C2H12O4S", "space_group": "P2_1/c", "property": "relaxed structure and formation energy", "method": {"name": "r²SCAN+rVV10", "program": "dft", "known_error": "On molecular and organic crystals with hydrogen in our tests, none with a Hubbard U, it put 14 formation energies 0.1 eV per atom below their measured enthalpies, and made volumes 5% too small, on average. Its competing phases and elements may have used any of our builds. Put on one zero, their energies agreed within 0.13 meV per atom in nine of ten, but about one magnetic run in fifty ended in another state."}, "notes": ["The hull is built from a list of measured and predicted phases of these elements, in the same method. Most of those were relaxed by a learned potential and then loosely by DFT, which in a few left the potential's cell as it was.", "The formation energy leaves out zero-point energy, which matters with so much hydrogen.", "The cohesive energy is relative to free atoms, and not to free molecules.", "An organic compound can lie far above the hull and still keep, since its bonds change only over high barriers.", "The groups are judged by their atoms' distances, and leave out bonds to metals.", "A label such as C1 counts that element's sites, in the structure's order.", "The formation energy is relative to graphite, H₂ molecules, O₂ molecules and orthorhombic S₈.", "Our list of phases has no other structure of this formula, so none was compared.", "In a crystal of molecules, the gap in r²SCAN+rVV10 was typically 35 to 45% narrower than by G₀W₀ in our tests."], "structure": {"cell": {"a": 9.753, "b": 6.903, "c": 9.69, "beta": 99.69}, "sites": [["C", "4e", 0.2162, 0.1176, 0.1237], ["C", "4e", 0.2507, 0.0272, 0.5165], ["H", "4e", 0.0684, 0.6687, 0.2354], ["H", "4e", 0.1124, 0.4956, 0.3386], ["H", "4e", 0.1455, 0.4999, 0.6388], ["H", "4e", 0.203, 0.6, 0.9613], ["H", "4e", 0.2707, 0.1717, 0.2238], ["H", "4e", 0.2902, 0.0715, 0.0574], ["H", "4e", 0.3029, 0.5136, 0.1209], ["H", "4e", 0.3082, 0.6779, 0.329], ["H", "4e", 0.3226, 0.0987, 0.458], ["H", "4e", 0.4446, 0.7407, 0.2681], ["H", "4e", 0.4572, 0.0522, 0.861], ["H", "4e", 0.4768, 0.7104, 0.5337], ["O", "4e", 0.0595, 0.2306, 0.8903], ["O", "4e", 0.1389, 0.6265, 0.314], ["O", "4e", 0.4107, 0.688, 0.3511], ["O", "4e", 0.4799, 0.1915, 0.8685], ["S", "4e", 0.1129, 0.1901, 0.5365]], "relaxed_in": "r²SCAN+rVV10", "before_relaxation": {"source": "a measured one, of the deuterated compound, from the Crystallography Open Database", "space_group": "P2_1/c", "cell": {"a": 10.266, "b": 7.011, "c": 10.069, "beta": 101.5}, "sites": [["C", "4e", 0.2134, 0.1137, 0.1197], ["C", "4e", 0.242, 0.0429, 0.5112], ["H", "4e", 0.0699, 0.6841, 0.2326], ["H", "4e", 0.1138, 0.5128, 0.3296], ["H", "4e", 0.1474, 0.501, 0.6315], ["H", "4e", 0.1972, 0.5762, 0.9522], ["H", "4e", 0.2615, 0.1692, 0.2178], ["H", "4e", 0.2857, 0.068, 0.0615], ["H", "4e", 0.2894, 0.5067, 0.1112], ["H", "4e", 0.3105, 0.6824, 0.326], ["H", "4e", 0.3129, 0.1134, 0.4602], ["H", "4e", 0.4397, 0.737, 0.2735], ["H", "4e", 0.4589, 0.0596, 0.8614], ["H", "4e", 0.4748, 0.7125, 0.5385], ["O", "4e", 0.0647, 0.2153, 0.8867], ["O", "4e", 0.1406, 0.6369, 0.2994], ["O", "4e", 0.4069, 0.6854, 0.3522], ["O", "4e", 0.4862, 0.1946, 0.8657], ["S", "4e", 0.1129, 0.2022, 0.5271]]}}, "values": {"formation_energy_eV_per_atom": -0.662, "energy_above_hull_meV_per_atom": 80, "cohesive_energy_eV_per_atom": 3.71, "band_gap_eV": 5.23, "gap_is_direct": false, "least_direct_gap_eV": 5.29, "density_g_per_cm3": 1.37, "volume_Å3_per_atom": 8.46, "magnetic_order": "none", "covalent_groups_of_non_metals_per_formula_unit": {"C2H6OS": 1, "H2O": 3}, "dimensions_of_bonding": 0, "is_polar": false, "nearest_neighbours_Å": {"H–O": 0.98, "C–H": 1.09, "O–S": 1.53}, "neighbours": {"C1 and C2": "3 H at 1.09 Å and 1 S at 1.79 Å", "H1, H2, H8, H10 and H11": "1 O at 0.98 to 0.99 Å, facing 1 O at 1.67 to 1.74 Å (O–H···O 169 to 177°)", "H3, H4, H5, H6, H7 and H9": "1 C at 1.09 Å", "H12": "1 O at 0.98 Å, facing 1 O at 1.78 Å (O–H···O 167°)", "O1": "1 S at 1.53 Å", "O2, O3 and O4": "2 H at 0.98 to 0.99 Å (105 to 108° apart)", "S": "1 O at 1.53 Å and 2 C at 1.79 Å"}, "lowest_mixture_of_other_formulas": [{"formula": "H2O", "space_group": "R-3", "share_of_atoms": 0.632, "formation_energy_eV_per_atom": -1.067, "structure_is_from": "the Materials Project"}, {"formula": "CH4", "space_group": "I-43m", "share_of_atoms": 0.263, "formation_energy_eV_per_atom": -0.258, "structure_is_from": "the Materials Project"}, {"formula": "C", "share_of_atoms": 0.053}, {"formula": "S", "share_of_atoms": 0.053}], "energy_above_that_mixture_meV_per_atom": 80}, "measured": ["Measured at 195 K: a = 10.266 Å, b = 7.011 Å, c = 10.069 Å and β = 101.50° (Fortes et al., Acta Crystallographica B, 2020; COD 2108651). That crystal had deuterium in place of hydrogen. The relaxed volume is 9.4% smaller. In the measured cell, the relaxed fractional coordinates put every atom within 0.20 Å of its measured place.", "Measured: volume 9.34 Å³/atom (195 K, diffraction)."], "notes_on_the_results": {"notes": ["DFT reaches this structure both by itself and after a learned potential has taken the relaxation's first steps. No distortion of lower symmetry was looked for, except any that an order of spins or orbitals brings, so the crystal may be unstable against one.", "Its volume ends 9% smaller than in the measured structure from which it began. The calculation leaves out thermal and zero-point expansion.", "The strongest bonds, judged by their lengths, form separate C₂H₆OS and H₂O groups, and the shortest contact between those is H–O at 1.67 Å. That joins two of one kind of part, and not parts of different kinds. Between atoms other than H it is O–O at 2.65 Å.", "The relaxed crystal is itself among the listed phases, and the Materials Project or the COD lists a sample in its space group.", "No moments survive from a start with parallel spins.", "The band gap is indirect, from Γ to a point near k = (0.46, 0.4, 0). The least direct gap lies at a point near k = (0.33, 0.33, 0). Here k is in the reciprocal axes of the conventional cell."]}, "run_times": {"relaxation_and_ground_state": ["The learned potential PET-MAD, first guess at the structure, which DFT may not use (76 atoms): 25 s on 4 vCPUs (Intel Xeon).", "r²SCAN+rVV10 single point, 2 runs (76 atoms, 18 k-points, spin-polarised): 10 to 17 s each on 16 vCPUs.", "r²SCAN+rVV10 relaxation, 4 runs (76 atoms): from 11 s (12 k-points, 3 steps) to 33 s (60 k-points, 2 steps) on 16 vCPUs, summing to 89 s.", "r²SCAN+rVV10 single point with band energies, 3 runs (76 atoms, 18 k-points): from 10 s (bands at 21 k-points) to 22 s (bands at 69 k-points) on 16 vCPUs (AMD EPYC), summing to 45 s.", "Together these used 45 vCPU-minutes."]}}